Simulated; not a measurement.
{"property": "core-level binding energies and their shifts (XPS)", "surface": "bare W(110)", "species": "HI (hydrogen iodide), after a reaction on the surface. It is split into I (bonded to the surface's W) and H (bonded to the surface's W). Within the adsorbate 1 I–H bond opened.", "structure_from": "r²SCAN+rVV10 in our DFT code relaxed it, after a search with a learned potential. That search was for the whole adsorbate and met this product on the way, so other products may lie lower, and the barrier to it wasn't calculated. In that functional it lies at -3.63 eV from the clean slab and the free adsorbate.", "series": ["Core levels of the products of the adsorption of the hydrogen halides on bare W(110), changing the halogen", "Core levels of the products of the adsorption of HI on the close-packed faces of bare metals, changing the metal", "Core levels of the products of the adsorption of HI on the metals, nitrides and oxides that meet in selective deposition, changing the surface"], "slab": "The slab was cut from the bulk crystal, with 4 atomic layers. The lowest 2 are held at the bulk's places. Here its cell has 64 W, I and H in all, on 1.13 nm², which makes 0.88 of the added species per nm².", "definition": "A binding energy is the energy that takes one electron out of that atom's core shell, with the other electrons relaxed and the nuclei held, as in the main line of an X-ray photoelectron spectrum (XPS). It counts from the Fermi level. For a shift from a gas, the clean face's work function is added. A shift is this line less the other, so that a positive one is a higher binding energy. Its initial-state part is the change in the depth of the shell's Kohn–Sham level without a hole, and its final-state part is the rest, which is negative where the hole is better screened. Satellites, multiplets and vibrations are left out.", "method": "Plane-wave PAW DFT in VASP 6.6.1, in r²SCAN, RPBE and PBEsol, all on that one structure, with a cutoff of 450 eV, real-space projectors, Gaussian smearing of 0.15 eV, a Γ-centred 3×3 mesh, and the Coulomb kernel cut off across the vacuum. The PAW files are W_sv_GW, I and H. Each energy is the difference of two self-consistent total energies, with and without the hole (ΔSCF). The hole is spherical and has no spin, and the rest of the core is frozen. The runs have no spin. The electron goes to the Fermi level. Our own classical correction, for a charge and its mirror image with the calculated dipole, takes out the repulsion of the hole's periodic images. Charges are Bader's, from critic2, and count the hole's own. They're only a rough guide to a shift, since a hole makes its atom's basin swell, and the border between two atoms of one element moves easily. So a species' gain of Bader electrons overstates what the hole draws from the slab, most of all where its atom is bonded to the surface. A bond here is a distance within about 0.4 Å of the sum of two covalent radii.", "scale": "The calculation gives only differences, so each functional is made to match one measured line of each element, which no shift depends on: I 3d5/2 at 627.56 eV in HI gas (as given by Beach, 1985); W 4f7/2 at 31.4 eV from the Fermi level in tungsten (as given by the X-Ray Data Booklet).", "known_errors": "Our lab check was on faces of metals, clean and with atoms or small molecules. r²SCAN missed 19 measured shifts of the substrate's own top atoms by 0.07 eV on average, or 20% of their mean size (RPBE by 0.06 eV and PBEsol by 0.06 eV), and by 0.1 at most, and had the right sign in 15 of the 15 of 0.2 eV or more. It missed 34 binding energies by 0.20 eV on average, or 0.05% (RPBE by 0.26 eV and PBEsol by 0.27 eV), and by 0.7 at most. In a change of those from one species or surface to another it missed by 0.29 eV, or 23% of the changes' mean size. That met our own marks. It had no case like this one, with such a species on this sort of substrate, so these values' errors may be larger. On the molecules by which we chose the PAW files, r²SCAN's shifts differed on average from those of all-electron PySCF, whose whole core relaxes, by 0.05 eV for I (1%; 3 molecules; 0.32 eV in the final-state part alone) and 0.07 eV for W (1%; 4 molecules; 0.03 eV in the final-state part alone). In tests on Al, Cu or Ru, a line moved by 0.02 eV on average and 0.07 at most with the holes twice as far apart, at the same coverage (6 holes, in PBEsol); by 0.01 eV on average and 0.02 at most with a finer k-mesh (6 holes, in PBEsol); by 0.04 eV on average and 0.14 at most with a cutoff of 600 eV and exact projectors (6 holes, in r²SCAN). At the top of a tall species the holes' distance moved one by 0.11 eV. No thicker slab of a metal was tested. No shift of a surface species from a free molecule was checked against measurements, and such a one also has the error of the face's vacuum level. The lines are for this coverage, and include the field of the species in the other cells. In three PBEsol tests outside metals, a quarter of the coverage moved a line by 0.14 to 0.37 eV, or 14 to 27% of the species' change to the vacuum level. A line also depends on its structure: bonds 0.02 Å shorter moved one molecule's Hf 4f by 0.22 eV.", "substrate": {"about": "Its own lines are of a hole in a supercell of 64 atoms of the bulk crystal, at the slab's calculated lattice. The scales' crystals have lattices of their own, so even a pure metal's line can differ a little from the one that sets its scale.", "binding_energy_eV": {"W 4f7/2": {"r²SCAN": 31.39, "RPBE": 31.39, "PBEsol": 31.39}}, "clean_face's_work_function_eV": {"r²SCAN": 4.92, "RPBE": 4.68, "PBEsol": 4.92}, "work_function_with_the_species_in_r²SCAN_eV": 4.54}, "lines": [{"line": "I 3d5/2", "atom": "I1", "which_is": "I, bonded to 3 W of the surface", "atoms_like_it_with_itself": 1, "bond_lengths_ang": {"surface W": [2.83, 2.85, 2.85]}, "height_over_the_clean_face's_outermost_heavy_atom_ang": 2.3, "binding_energy_eV": {"r²SCAN": 620.29, "RPBE": 620.34, "PBEsol": 620.32}, "shifts": [{"from": "free HI's I bonded to H", "eV": {"r²SCAN": -2.36, "RPBE": -2.54, "PBEsol": -2.32}, "initial-state_part_in_r²SCAN_eV": 1.47, "final-state_part_in_r²SCAN_eV": -3.83}], "in_r²SCAN": {"bader_charge_without_and_with_the_hole_e": [-0.39, -0.07], "species'_gain_of_bader_electrons_with_the_hole": 0.68, "correction_for_the_hole's_images_already_included_eV": -0.01}}, {"line": "W 4f7/2", "atom": "W2", "which_is": "surface W bonded to H and 10 W, and to I of the species", "atoms_like_it_with_itself": 1, "bond_lengths_ang": {"H": [2.03], "W": "2.70 to 3.20", "species I": [2.85]}, "height_over_the_clean_face's_outermost_heavy_atom_ang": 0.1, "binding_energy_eV": {"r²SCAN": 31.35, "RPBE": 31.35, "PBEsol": 31.36}, "shifts": [{"from": "the substrate's own line", "eV": {"r²SCAN": -0.04, "RPBE": -0.04, "PBEsol": -0.04}, "initial-state_part_in_r²SCAN_eV": 0.14, "final-state_part_in_r²SCAN_eV": -0.18}], "in_r²SCAN": {"bader_charge_without_and_with_the_hole_e": [0.2, -0.37], "correction_for_the_hole's_images_already_included_eV": 0.0}}, {"line": "W 4f7/2", "atom": "W3", "which_is": "surface W bonded to H and 10 W", "atoms_like_it_with_itself": 2, "bond_lengths_ang": {"H": [1.89], "W": "2.69 to 3.17"}, "height_over_the_clean_face's_outermost_heavy_atom_ang": 0.0, "binding_energy_eV": {"r²SCAN": 31.2, "RPBE": 31.2, "PBEsol": 31.21}, "shifts": [{"from": "the substrate's own line", "eV": {"r²SCAN": -0.19, "RPBE": -0.19, "PBEsol": -0.18}, "initial-state_part_in_r²SCAN_eV": -0.05, "final-state_part_in_r²SCAN_eV": -0.14}], "in_r²SCAN": {"bader_charge_without_and_with_the_hole_e": [0.14, -0.45], "range_of_the_like_atoms'_initial-state_shifts_from_this_one_eV": [0.0, 0.06], "correction_for_the_hole's_images_already_included_eV": 0.0}}, {"line": "W 4f7/2", "atom": "W4", "which_is": "surface W bonded to 10 W, and to I of the species", "atoms_like_it_with_itself": 2, "bond_lengths_ang": {"W": "2.70 to 3.22", "species I": [2.83]}, "height_over_the_clean_face's_outermost_heavy_atom_ang": 0.0, "binding_energy_eV": {"r²SCAN": 31.17, "RPBE": 31.17, "PBEsol": 31.18}, "shifts": [{"from": "the substrate's own line", "eV": {"r²SCAN": -0.23, "RPBE": -0.22, "PBEsol": -0.21}, "initial-state_part_in_r²SCAN_eV": -0.03, "final-state_part_in_r²SCAN_eV": -0.2}], "in_r²SCAN": {"bader_charge_without_and_with_the_hole_e": [0.04, -0.54], "correction_for_the_hole's_images_already_included_eV": 0.0}}], "agreement_of_the_functionals": {"shifts_whose_sign_they_agree_on": 3, "shifts_whose_sign_they_disagree_on": 0, "other_shifts_within_0.1_eV_of_zero_in_one_or_more": 1, "their_mean_span": "0.06 eV, or 9% of the shifts' mean size"}, "clean_face's_top_atoms'_binding_energies_in_r²SCAN_eV": ["W bonded to 10 W, 0.0 Å deep: 31.16", "W bonded to 14 W, 2.2 Å deep: 31.40"], "structure": {"about": "In Å, with z along the outward normal. The atoms with lines are numbered, and the rest of the species and the slab's nearest atoms follow.", "cell_ang": [[10.951, 0.0, 0.0], [-3.65, 10.325, 0.0], [0.0, 0.0, 19.0]], "atoms": ["I1 0.00 0.00 0.00", "W2 -1.46 1.02 -2.23", "W3 1.31 -6.72 -2.29", "W4 -0.51 -1.59 -2.29", "H 2.57 -7.60 -1.20", "W 2.23 -5.44 -4.47", "W 0.41 -8.02 -4.46", "W 0.41 -0.28 -4.46", "W -1.42 -2.87 -4.48", "W -4.16 1.01 -2.30", "W -2.32 -0.28 -4.46", "W -1.41 -6.73 -2.30", "W 0.41 -4.15 -2.31", "W -0.50 2.30 -4.45", "W -3.25 -1.56 -2.31", "W 4.07 -6.71 -2.30", "W 2.27 -1.60 -2.29", "W 1.38 1.01 -2.29", "W 1.31 -2.85 -4.46", "W -0.51 -5.44 -4.47", "W -2.33 -4.15 -2.31", "W 3.13 -4.15 -2.30"]}, "run_times": ["the ground state of a slab in VASP, in PBEsol and then RPBE and then r²SCAN (66 atoms): 4,532 s on 16 vCPUs (Intel Xeon).", "a core hole of a slab in VASP, in PBEsol and then RPBE and then r²SCAN, 4 runs (66 atoms): 6,487 to 7,987 s each on 16 vCPUs (AMD EPYC)."]}